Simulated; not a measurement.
{"formula": "Lu3CuO6", "space_group": "P-1", "property": "Bader charges", "method": {"name": "r²SCAN, with Bader's analysis of the density", "program": "our DFT code", "known_error": "In our tests on over 100 crystals, our DFT code's and VASP's mean charges of an element differed by 0.01 e in the median, and by about 0.3 e at most, in perchlorates, where our DFT code's match a calculation with all the electrons."}, "notes": ["Sites are numbered by element in the order of the structure's list, and are given only where an element's atoms differ by 0.05 e or more.", "A Bader charge is not an oxidation state: in a salt it's usually smaller, and in an alloy it also counts how the atoms share the space.", "Our own script averages the atoms' charges, and gives any maximum of the density on a bond between two like atoms of a non-metal or metalloid to those atoms.", "The remaining notes are on the crystal's structure and ground state.", "In our tests on oxides and fluorides of Cu or Ag that is beyond divalent, the gap in r²SCAN was typically 45 to 65% narrower than HSE06's, which may itself be too wide."], "values": {"mean_charges_e": {"Lu": 2.2, "Cu": 1.26, "O": -1.31}, "charges_of_unlike_sites_e": {"O1": -1.25, "O2": -1.26, "O3": -1.43}, "mean_basin_volumes_Å3": {"Lu": 11.6, "Cu": 10.2, "O": 12.8}}, "structure": {"cell": {"a": 3.459, "b": 5.314, "c": 6.786, "alpha": 90.28, "beta": 102.15, "gamma": 91.86}, "sites": [["Lu", "1a", 0, 0, 0], ["Lu", "2i", 0.3912, 0.4658, 0.7313], ["Cu", "1b", 0, 0, 0.5], ["O", "2i", 0.1253, 0.8111, 0.2967], ["O", "2i", 0.1551, 0.3019, 0.3939], ["O", "2i", 0.4742, 0.7417, 0.9729]], "relaxed_in": "r²SCAN", "starting_structure": "a calculated one, made by putting other elements into a structure from the Materials Project or the Crystallography Open Database and relaxing it with the learned potential PET-OMat"}, "ground_state": {"method": "r²SCAN", "program": "our DFT code", "energy_above_hull_meV_per_atom": 25, "magnetic_order": "none"}, "run_times": {"this_property": ["Our DFT code, r²SCAN single point with Bader charges (10 atoms, 330 k-points): 23 s on 16 vCPUs (AMD EPYC)."]}}